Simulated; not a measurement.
{"formula": "Mo2Si", "space_group": "I4/mcm", "property": "orbital make-up of the electronic states", "method": {"name": "r²SCAN, with Löwdin's projections of the states", "program": "our DFT code", "known_error": "In our tests on 61 crystals, our DFT code and VASP agreed within 0.05 eV on a centre and 1 point on a share nine times in ten, but another choice of orbitals often changes a share by 10 to 60% of itself, and typically moves a centre by 0.1 eV, or by 0.3 for an early metal's d and 0.7 for a metal's p."}, "notes": ["Our DFT code projects the states on free atoms' orbitals, made orthogonal by Löwdin's method, and our own script averages over energy, so counts and shares are approximate.", "A shell's centre is the mean energy of the middle 80% of its filled states, over all its element's atoms, and its marks are the means around their 10% and 90% points. Its count includes its share of the bonds, so a formally empty shell has one too.", "Energies are from the Fermi level, and states are counted down to −17 eV. A shell may have gaps between its marks, so its centre is a mean and needn't be a level. Weight in a distant band can pull a mark far out, and the centre too.", "Densities of states are of both spins, and are converged to about 5%, except beside narrow peaks and in dips. Those at the Fermi level are averaged over about 0.1 eV, so beside a steep edge they take in its tail.", "The rest of the states lies in shells that aren't named, such as most elements' outer s, or in no orbital, as between the atoms. Most metals' empty p shells aren't projected on, so their neighbours' counts and shares take in part of that weight."], "values": {"filled_shells": {"Mo 4d": {"electrons_per_atom": 5.3, "centre_eV": -2.73, "lower_mark_eV": -5.6, "upper_mark_eV": -0.6}, "Si 3p": {"electrons_per_atom": 2.7, "centre_eV": -4.65, "lower_mark_eV": -8.2, "upper_mark_eV": -2.2}}, "states_at_the_fermi_level_per_eV_per_atom": 0.72, "mean_states_per_eV_per_atom_in_ranges_from_the_fermi_level": {"−1.5 to 0 eV": 0.71, "−0.3 to 0 eV": 0.7, "0 to 0.3 eV": 0.75, "0 to 1.5 eV": 0.76}, "shares_at_the_fermi_level_percent": {"Mo 4d": 89, "Si 3p": 5, "the rest": 6}, "states_at_the_fermi_level_per_eV_per_atom_of_its_element": {"Mo 4d": 0.96, "Si 3p": 0.11}}, "structure": {"cell": {"a": 5.93, "c": 4.922}, "sites": [["Mo", "8h", 0.1578, 0.6578, 0], ["Si", "4a", 0, 0, 0.25]], "relaxed_in": "r²SCAN", "starting_structure": "a calculated one from the Alexandria database"}, "ground_state": {"method": "r²SCAN", "program": "our DFT code", "energy_above_hull_meV_per_atom": 61, "magnetic_order": "none"}, "notes_on_the_results": {"notes": ["Within 1.5 eV of the Fermi level the density of states, per eV and atom and averaged over about 0.1 eV, is highest (1.09) at +1.40 eV. Within 1.5 eV of the Fermi level it is lowest (0.40) at the lower end of that range."]}, "run_times": {"this_property": ["Our DFT code, r²SCAN single point with density of states (6 atoms, 9×9×9 k-mesh, 17×17×17 k-mesh for the density of states): 9 s on 16 vCPUs (AMD EPYC)."]}}